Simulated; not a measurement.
{"formula": "Fe2IrSi", "space_group": "P4mm", "property": "magnetocrystalline anisotropy and orbital moments", "method": {"name": "r²SCAN with spin–orbit coupling, in the projected form, by second variation, summed by tetrahedra", "program": "dft", "known_error": "On 20 ferromagnetic metals in our tests, given their measured structures and orders, it had the measured easy direction for 16 and the anisotropy constant within a factor of two for 10, but another order can reverse its sign. r²SCAN has no unique form for spins that can tilt. On 60 random magnets with small cells, in the DFT code but with smearing, older PAW data and coarser k-meshes, the spin–orbit part in its multicollinear form, which we trust less, differed from the projected form's by a median of 21%, and had the other sign for 6. In the projected form, second variation came within 10% of self-consistent runs for 56 of the 58 of those that had both."}, "notes": ["The anisotropy field is 2K/M, the magnetic hardness is √(K/μ₀M²), and the bound on the energy product is for a coercivity as large as that field.", "With so heavy an element, second variation can be a third off a self-consistent result.", "The anisotropy is for 0 K, and includes the dipolar energy. We haven't tested the orbital moments against measurements.", "An element's sites are numbered as they come in the structure.", "The remaining notes are on the crystal's structure and ground state.", "r²SCAN puts the magnetic metals Cr, Fe and Co too low in energy beside many of their compounds, so one that has been made can seem unstable, most of all where that element is among its competing phases.", "r²SCAN can give a metal moments that are too large, or that the real one lacks, and can choose the wrong order."], "structure": {"cell": {"a": 2.894, "c": 5.769}, "sites": [["Fe", "1a", 0, 0, 0], ["Fe", "1b", 0.5, 0.5, 0.2266], ["Ir", "1a", 0, 0, 0.5207], ["Si", "1b", 0.5, 0.5, 0.7726]], "relaxed_in": "r²SCAN", "starting_structure": "a calculated one from the Alexandria database"}, "values": {"anisotropy_constant_MJ_per_m3": 2.1, "anisotropy_energy_meV_per_magnetic_atom": 0.32, "easy_axis": "c", "direction_is_clear_of_the_k_point_error": true, "anisotropy_field_T": 4.3, "magnetic_hardness_parameter": 1.33, "bound_on_the_energy_product_kJ_per_m3": 294, "spin_magnetisation_T": 1.22, "orbital_moments_μB": {"spins along c": {"Fe1": 0.033, "Fe2": 0.054, "Ir": 0.016}, "spins along a": {"Fe1": 0.02, "Fe2": 0.07, "Ir": 0.018}}}, "ground_state": {"method": "r²SCAN", "program": "dft", "energy_above_hull_meV_per_atom": 78, "magnetic_order": "ferromagnetic"}, "notes_on_the_results": {"notes": ["Spin–orbit coupling is added to the collinear state by second variation. In r²SCAN the spin moments within atomic spheres are Fe1 1.99, Fe2 3.06, Ir 0.21, Si −0.06 μB.", "The easy axis is c. Spins at right angles to it, along a, cost 0.316 meV per magnetic atom more, so K = 2.10 MJ/m³, to within about 0.16 from the k-points and how they are summed.", "In meV per magnetic atom, the energy along a less that along c is made of +0.370 from spin–orbit coupling in second variation with smearing, +0.000 from removing the smearing and −0.054 from the dipolar fields between the atoms (without a sample's shape). Half the change in each element's spin–orbit energy is Fe −0.065, Ir +0.420, Si +0.004. That splits what two elements cause together equally between them, and would add up to the first part if second order were exact.", "Orbital moments are means over a site's atoms, projected on orthogonalised (Löwdin) atomic orbitals, in second variation, and positive where parallel to the atom's spin.", "The dipolar part is summed over the spin density of the run without spin–orbit coupling. It leaves out each atom's field on itself, taking an atom to be all the points that lie nearest to it. With touching spheres as the atoms, it would be −0.053 meV per magnetic atom, in place of −0.054.", "In its projected form, r²SCAN sees the spin density only along the direction that is being tested, so a tilt of the spins away from that direction has no exchange field.", "The finest k-mesh has 31,941 points. The directions' energies are summed on it by tetrahedra, which have no smearing but converge more slowly with the k-mesh. The density, the spin and orbital moments and the elements' shares have a Gaussian smearing of 0.1 eV. The PAW data and the cutoff, of 627 eV, are the defaults of the DFT code.", "The remaining notes are on the crystal's structure and ground state.", "The crystal lies 78 meV per atom above another structure of this formula, one from our own calculations in space group P4/nmm."]}, "run_times": {"this_property": ["r²SCAN single point (4 atoms, 1,183 k-points, spin-polarised): 16 s on 4 vCPUs (Intel Xeon).", "NumPy and SciPy, dipolar sum over the spin density: 1 s on 4 vCPUs (Intel Xeon).", "r²SCAN single point with force-theorem magnetic anisotropy, continued from the converged state, 2 runs (4 atoms, 1,183 k-points, spin-polarised): 2.2 min (9,464-point k-mesh for the non-self-consistent bands) and 4.5 min (31,941-point k-mesh for the non-self-consistent bands) on 4 vCPUs (Intel Xeon).", "Together these used 28 vCPU-minutes."]}}